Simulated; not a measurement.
{"series": "Permittivity and gap: rutile TiO₂ with 1 Si for Ti in 8 formula units, as a (hkl) film clamped to the lattice of RuO₂", "what_changes": "the film's plane", "about": "These values are gathered from the members' own records, and the series may have further members that aren't given here. A pair of members is compared in the methods that have both. The methods disagree on it if two put it in opposite orders, each by more than any stated margin, and it's otherwise too close to tell if one is within that margin. Signs are counted likewise. A percentage is null where the mean size is within the margin. Agreement between methods doesn't show that they're right.", "quantities": [{"quantity": "1000 over the static permittivity normal to the film", "methods_and_checks": ["DFT in VASP at 0 K, in small ordered cells, from structures that the learned potential PET-MAD proposed. Each functional has its own relaxations. A ferroelectric cell's permittivity is that of one frozen domain. So a dopant or strain that makes it more polar can lower it here, and yet raise it at room temperature, by bringing the Curie point nearer. No such permittivity has a check against measurements. Of the checks against measurements that bear on such cells, r²SCAN+rVV10 passed 1 and missed 4, as the members' records say. It missed the check of changes with doping and alloying. A doped cell is one arrangement in one shape of cell, either of which can decide the sign of a change. Undoped rutile TiO₂ is much too soft here. Its permittivity in r²SCAN+rVV10 is about 270 along a and 440 along c, against a measured 90 and 167 at room temperature, and 115 and 251 at 4 K (Samara and Peercy). So it probably turns polar too readily with strain or dopants. In PBEsol even the stress-free crystal distorts, by its vibration at (½, ½, ¼), which the real one doesn't."], "members": [{"member": "(101)", "r²SCAN+rVV10": 9.3, "PBEsol": 8.0, "LDA": 9.2}, {"member": "(110)", "note": "By formal charges, its ions' shifts give a polarisation in µC/cm² of 12.6 in r²SCAN+rVV10, 13.9 in PBEsol and 12.8 in the LDA. Its own record lists a doubt.", "r²SCAN+rVV10": 8.4, "PBEsol": 10.4, "LDA": 9.2}], "agreement": {"margin": 0.3, "all methods": {"on_each_member's_sign": {"agree": 2, "disagree": 0}, "on_each_pair's_order": {"agree": 0, "disagree": 1}}, "PBEsol against r²SCAN+rVV10": {"on_each_member's_sign": {"agree": 2, "disagree": 0}, "on_each_pair's_order": {"agree": 0, "disagree": 1}, "mean_difference": 0.35, "mean_absolute_difference_as_percent_of_the_mean_size": 18.6, "mean_absolute_difference_in_changes_between_members_as_percent_of_their_mean_size": 366.7}, "LDA against r²SCAN+rVV10": {"on_each_member's_sign": {"agree": 2, "disagree": 0}, "on_each_pair's_order": {"agree": 0, "disagree": 0, "too_close_to_tell": 1}, "mean_difference": 0.35, "mean_absolute_difference_as_percent_of_the_mean_size": 5.1, "mean_absolute_difference_in_changes_between_members_as_percent_of_their_mean_size": 100.0}}}, {"quantity": "1000 over the mean static permittivity", "methods_and_checks": ["DFT in VASP at 0 K, in small ordered cells, from structures that the learned potential PET-MAD proposed. Each functional has its own relaxations. A ferroelectric cell's permittivity is that of one frozen domain. So a dopant or strain that makes it more polar can lower it here, and yet raise it at room temperature, by bringing the Curie point nearer. No such permittivity has a check against measurements. Of the checks against measurements that bear on such cells, r²SCAN+rVV10 passed 1 and missed 4, as the members' records say. It missed the check of changes with doping and alloying. A doped cell is one arrangement in one shape of cell, either of which can decide the sign of a change. Undoped rutile TiO₂ is much too soft here. Its permittivity in r²SCAN+rVV10 is about 270 along a and 440 along c, against a measured 90 and 167 at room temperature, and 115 and 251 at 4 K (Samara and Peercy). So it probably turns polar too readily with strain or dopants. In PBEsol even the stress-free crystal distorts, by its vibration at (½, ½, ¼), which the real one doesn't."], "members": [{"member": "(101)", "r²SCAN+rVV10": 10.5, "PBEsol": 9.5, "LDA": 10.7}, {"member": "(110)", "note": "By formal charges, its ions' shifts give a polarisation in µC/cm² of 12.6 in r²SCAN+rVV10, 13.9 in PBEsol and 12.8 in the LDA. Its own record lists a doubt.", "r²SCAN+rVV10": 5.1, "PBEsol": 5.8, "LDA": 5.8}], "agreement": {"margin": 0.3, "all methods": {"on_each_member's_sign": {"agree": 2, "disagree": 0}, "on_each_pair's_order": {"agree": 1, "disagree": 0}}, "PBEsol against r²SCAN+rVV10": {"on_each_member's_sign": {"agree": 2, "disagree": 0}, "on_each_pair's_order": {"agree": 1, "disagree": 0}, "mean_difference": -0.15, "mean_absolute_difference_as_percent_of_the_mean_size": 10.9, "mean_absolute_difference_in_changes_between_members_as_percent_of_their_mean_size": 31.5}, "LDA against r²SCAN+rVV10": {"on_each_member's_sign": {"agree": 2, "disagree": 0}, "on_each_pair's_order": {"agree": 1, "disagree": 0}, "mean_difference": 0.45, "mean_absolute_difference_as_percent_of_the_mean_size": 5.8, "mean_absolute_difference_in_changes_between_members_as_percent_of_their_mean_size": 9.3}}}, {"quantity": "the permittivity between fields of ±1 MV/cm normal to the film", "methods_and_checks": ["DFT in VASP at 0 K, in small ordered cells, from structures that the learned potential PET-MAD proposed. Each functional has its own relaxations. Of the checks against measurements that bear on such cells, r²SCAN+rVV10 passed none and missed 1, as the members' records say. A doped cell is one arrangement in one shape of cell, either of which can decide the sign of a change."], "members": [{"member": "(101)", "r²SCAN+rVV10": 106.0, "PBEsol": 121.0, "LDA": 105.0}, {"member": "(110)", "note": "The field switches it in every functional. Its own record lists a doubt.", "r²SCAN+rVV10": 124.0, "PBEsol": 132.0, "LDA": 117.0}], "agreement": {"margin": 3.5, "all methods": {"on_each_member's_sign": {"agree": 2, "disagree": 0}, "on_each_pair's_order": {"agree": 1, "disagree": 0}}, "PBEsol against r²SCAN+rVV10": {"on_each_member's_sign": {"agree": 2, "disagree": 0}, "on_each_pair's_order": {"agree": 1, "disagree": 0}, "mean_difference": 11.5, "mean_absolute_difference_as_percent_of_the_mean_size": 10.0, "mean_absolute_difference_in_changes_between_members_as_percent_of_their_mean_size": 38.9}, "LDA against r²SCAN+rVV10": {"on_each_member's_sign": {"agree": 2, "disagree": 0}, "on_each_pair's_order": {"agree": 1, "disagree": 0}, "mean_difference": -4.0, "mean_absolute_difference_as_percent_of_the_mean_size": 3.5, "mean_absolute_difference_in_changes_between_members_as_percent_of_their_mean_size": 33.3}}}, {"quantity": "the gap, in eV", "methods_and_checks": ["DFT in VASP at 0 K, in small ordered cells, from structures that the learned potential PET-MAD proposed. Each functional has its own relaxations, but for the hybrids and any G₀W₀, which are on the r²SCAN+rVV10 structures. Of the checks against measurements that bear on such cells, HSE06 passed 1 and missed none, as the members' records say. A doped cell is one arrangement in one shape of cell, either of which can decide the sign of a change."], "members": [{"member": "(101)", "r²SCAN+rVV10": 2.24, "PBEsol": 1.88, "LDA": 1.84, "HSE06": 3.45, "dielectric-dependent hybrid": 3.15}, {"member": "(110)", "note": "Its own record lists a doubt.", "r²SCAN+rVV10": 2.17, "PBEsol": 1.84, "LDA": 1.79, "HSE06": 3.36, "dielectric-dependent hybrid": 3.04}], "agreement": {"margin": 0.02, "all methods": {"on_each_member's_sign": {"agree": 2, "disagree": 0}, "on_each_pair's_order": {"agree": 1, "disagree": 0}}, "PBEsol against r²SCAN+rVV10": {"on_each_member's_sign": {"agree": 2, "disagree": 0}, "on_each_pair's_order": {"agree": 1, "disagree": 0}, "mean_difference": -0.345, "mean_absolute_difference_as_percent_of_the_mean_size": 15.6, "mean_absolute_difference_in_changes_between_members_as_percent_of_their_mean_size": 42.9}, "LDA against r²SCAN+rVV10": {"on_each_member's_sign": {"agree": 2, "disagree": 0}, "on_each_pair's_order": {"agree": 1, "disagree": 0}, "mean_difference": -0.39, "mean_absolute_difference_as_percent_of_the_mean_size": 17.7, "mean_absolute_difference_in_changes_between_members_as_percent_of_their_mean_size": 28.6}, "HSE06 against r²SCAN+rVV10": {"on_each_member's_sign": {"agree": 2, "disagree": 0}, "on_each_pair's_order": {"agree": 1, "disagree": 0}, "mean_difference": 1.2, "mean_absolute_difference_as_percent_of_the_mean_size": 54.4, "mean_absolute_difference_in_changes_between_members_as_percent_of_their_mean_size": 28.6}, "dielectric-dependent hybrid against r²SCAN+rVV10": {"on_each_member's_sign": {"agree": 2, "disagree": 0}, "on_each_pair's_order": {"agree": 1, "disagree": 0}, "mean_difference": 0.89, "mean_absolute_difference_as_percent_of_the_mean_size": 40.4, "mean_absolute_difference_in_changes_between_members_as_percent_of_their_mean_size": 57.1}}}]}